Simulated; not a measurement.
{"formula": "Cs2PuI5Cl", "space_group": "I4mm", "property": "band gap", "method": {"name": "HSE06, without phonons or spin–orbit coupling", "program": "dft", "known_error": "We have no test on such magnets, and in our tests on four magnetic dioxides of actinides HSE06 missed the measured gap by 0.3 eV on average."}, "notes": ["The least direct gap is taken within one spin.", "Spin–orbit coupling, which is left out, splits a partly filled f shell, and may change this gap markedly.", "Coordinates of k are in the reciprocal axes of the conventional cell.", "The remaining notes are on the crystal's structure and ground state.", "A partly filled 5f shell has several states in r²SCAN, and a calculation can end in one that is up to 0.1 eV per atom above the lowest, with another gap and another ranking of the magnetic orders.", "r²SCAN puts the filled 5f levels of plutonium too high and the empty ones too low, so the real gap may be much wider than r²SCAN's, as it was by 1.5 to 2 eV in our tests of three dioxides.", "r²SCAN+rVV10 can choose the wrong magnetic order, or give one to a crystal that really has none."], "caution": "Some of these results are doubtful; see the notes after them.", "values": {"band_gap_eV": 1.31, "gap_type": "indirect", "valence_top_at": "Γ", "conduction_bottom_at": "zone-boundary point k = (0, 0, 1)", "least_direct_gap_eV": 1.35, "least_direct_gap_at": "zone-boundary point k = (0, 0, 1)", "band_gap_with_spin_orbit_eV": null}, "structure": {"cell": {"a": 8.327, "c": 11.307}, "sites": [["Cs", "4b", 0, 0.5, 0], ["Pu", "2a", 0, 0, 0.242], ["I", "2a", 0, 0, 0.5057], ["I", "8c", 0.2543, 0.2543, 0.2514], ["Cl", "2a", 0, 0, 0.0149]], "relaxed_in": "r²SCAN+rVV10", "starting_structure": "a calculated one from the Alexandria database"}, "ground_state": {"method": "r²SCAN+rVV10", "program": "dft", "energy_above_hull_meV_per_atom": 20, "band_gap_eV": 0.58, "band_gap_with_spin_orbit_eV": 0.55, "magnetic_order": "ferromagnetic", "kind_of_order_is_decided_in_this_method": false}, "notes_on_the_results": {"notes": ["Both edges belong to the majority spin.", "HSE06's state is the lower of two that were found with the d or f orbitals filled differently, by 1 meV per atom.", "HSE06 with spin–orbit coupling isn't set up here for magnets. The change that the coupling makes in r²SCAN+rVV10 would leave a gap of 1.28 eV, but what it does to this partly filled shell there needn't hold in HSE06.", "The remaining notes are on the crystal's structure and ground state.", "The ground state's moments on plutonium are the spins alone, without the orbital moments that spin–orbit coupling brings. The real moments on plutonium, and their order, may be quite different, or they may vanish.", "The magnetic order is undecided, since an order that lay near or below parallel spins in rougher runs has no final run on this structure.", "A distortion to a lower symmetry shifts atoms by up to 0.03 Å, which is averaged out in the structure that is given.", "A run with spin–orbit coupling can settle in several states, so it was started both afresh and from the saved density of a run without the coupling. The start from the density gives the values with the coupling, since it ended 54 meV per Pu atom below the fresh start, which had no gap, or one under 0.05 eV. These starts can't rule out a still lower state. Each run that read the density was on the DFT code, and its time includes a repeat of the run that saved it."]}, "run_times": {"this_property": ["HSE06 single point with band energies, 2 runs (9 atoms, 16 k-points, bands at 4 k-points, spin-polarised): 9.6 to 11 min each on 16 vCPUs (AMD EPYC).", "PBEsol+U single point, 3 runs (9 atoms, 2×2×2 k-mesh, spin-polarised): 21 s to 1.8 min each on 4 vCPUs (AMD EPYC), summing to 2.6 min.", "PBEsol+U search for the lowest filling of the orbitals (9 atoms, 2×2×2 k-mesh, spin-polarised, light settings): 4.3 min on 4 vCPUs (AMD EPYC).", "Together these used 6.0 vCPU-hours."]}}